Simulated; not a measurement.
{"formula": "NiAl", "space_group": "Pm-3m", "property": "the elastic constants, and the bulk, shear and Young's moduli", "method": {"name": "small strains, starting from the crystal as relaxed in r²SCAN+rVV10", "program": "our DFT code", "run_in": "r²SCAN+rVV10", "as_run": ["Our DFT code strained the relaxed crystal, in r²SCAN+rVV10."], "in_general": "The cell is strained slightly along each independent direction, its atoms are relaxed, and the elastic constants are read from the stresses, in the ground state's own method and magnetic order. The moduli are Hill's means for a dense polycrystal at 0 K. They say how a perfect crystal gives at first, and nothing of when it yields or breaks. Our DFT code, VASP or ABINIT gives the forces and stresses, and our own scripts fit the constants to them. Outside our DFT code they also relax the atoms, and they correct VASP's stress for its cutoff."}, "notes": ["Our DFT code strained the relaxed crystal, in r²SCAN+rVV10."], "caution": "Some of these results are doubtful; see the notes after them.", "structure": {"cell": {"a": 2.857}, "sites": [["Ni", "1a", 0, 0, 0], ["Al", "1b", 0.5, 0.5, 0.5]], "relaxed_in": "r²SCAN+rVV10", "starting_structure": "a measured one from the Crystallography Open Database"}, "values": {"bulk_modulus_in_GPa": 181, "shear_modulus_in_GPa": 87, "Young's_modulus_in_GPa": 224}, "notes_on_the_results": {"notes": ["Elastic constants in GPa (atoms relaxed under strains of about 2%): C₁₁ = 238, C₁₂ = 152, C₄₄ = 139.", "A polycrystal, by Hill's mean: bulk modulus 181 GPa, shear modulus 86.7 GPa, Young's modulus 224 GPa, Poisson's ratio 0.29. The crystal is so anisotropic that the mean is only a rough guide, since Reuss's and Voigt's bounds put the shear modulus between 73.1 and 100 GPa."]}, "run_times": {"this_calculation": ["Our DFT code, r²SCAN+rVV10 relaxation in a fixed cell for the elastic constants, 2 runs (2 atoms, 29×29×29 k-mesh, 1 step): 10 to 23 s each on 16 vCPUs."]}}